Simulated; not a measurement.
{"formula": "C30H26F8N4O2", "space_group": "P-1", "property": "relaxed structure and formation energy", "method": {"name": "r²SCAN+rVV10", "program": "dft", "known_error": "On molecular and organic crystals with hydrogen in our tests, none with a Hubbard U, it put 14 formation energies 0.1 eV per atom below their measured enthalpies, and made volumes 5% too small, on average. Its competing phases and elements may have used any of our builds. Put on one zero, their energies agreed within 0.13 meV per atom in nine of ten, but about one magnetic run in fifty ended in another state."}, "notes": ["The hull is built from a list of measured and predicted phases of these elements, in the same method. Most of those were relaxed by a learned potential and then loosely by DFT, which in a few left the potential's cell as it was.", "The formation energy leaves out zero-point energy, which matters with so much hydrogen, and in our tests those of compounds rich in N–H bonds lay 0.06 to 0.19 eV per atom below their measured enthalpies.", "The cohesive energy is relative to free atoms, and not to free molecules.", "An organic compound can lie far above the hull and still keep, since its bonds change only over high barriers.", "The groups are judged by their atoms' distances, and leave out bonds to metals.", "A label such as C1 counts that element's sites, in the structure's order.", "The formation energy is relative to graphite, H₂ molecules, O₂ molecules, N₂ molecules and F₂ molecules.", "Our list of phases has no other structure of this formula, so none was compared.", "In a crystal of molecules, the gap in r²SCAN+rVV10 was typically 35 to 45% narrower than by G₀W₀ in our tests."], "values": {"formation_energy_eV_per_atom": -0.317, "energy_above_hull_meV_per_atom": 325, "cohesive_energy_eV_per_atom": 4.95, "band_gap_eV": 3.48, "gap_is_direct": false, "least_direct_gap_eV": 3.5, "density_g_per_cm3": 1.64, "volume_Å3_per_atom": 9.07, "magnetic_order": "none", "covalent_groups_of_non_metals_per_formula_unit": {"C28H18F8N4": 1, "CH4O": 2}, "dimensions_of_bonding": 0, "is_polar": false, "nearest_neighbours_Å": {"H–O": 1.0, "H–N": 1.04, "C–H": 1.08, "C–N": 1.33, "C–F": 1.34, "C–C": 1.38}, "neighbours": {"C1, C2, C5, C6, C10 and C13": "3 C at 1.39 to 1.50 Å", "C3, C7, C9 and C11": "1 F at 1.34 Å and 2 C at 1.38 to 1.40 Å", "C4 and C8": "3 H at 1.09 Å and 1 C at 1.50 Å", "C12 and C15": "1 H at 1.08 Å, 1 N at 1.33 to 1.34 Å and 1 C at 1.40 to 1.41 Å (N–C–C 107 to 111°)", "C14": "3 H (2 at 1.09 and 1 at 1.10 Å) and 1 O at 1.42 Å", "H1, H2, H3, H4, H5, H6, H7, H8, H9, H10 and H12": "1 C at 1.08 to 1.10 Å", "H11": "1 N at 1.04 Å, facing 1 O at 1.67 Å (N–H···O 166°)", "H13": "1 O at 1.00 Å, facing 1 N at 1.71 Å (O–H···N 171°)", "O": "1 H at 1.00 Å and 1 C at 1.42 Å", "N1": "1 H at 1.04 Å, 1 C at 1.34 Å and 1 N at 1.34 Å (C–N–N 112°)", "N2": "1 C at 1.33 Å and 1 N at 1.34 Å (C–N–N 106°)", "F1, F2, F3 and F4": "1 C at 1.34 Å"}, "lowest_mixture_of_other_formulas": [{"formula": "NH4HF2", "space_group": "Pmna", "share_of_atoms": 0.457, "formation_energy_eV_per_atom": -1.183, "structure_is_from": "the Materials Project"}, {"formula": "C", "share_of_atoms": 0.421}, {"formula": "H2O", "space_group": "R-3", "share_of_atoms": 0.086, "formation_energy_eV_per_atom": -1.067, "structure_is_from": "the Materials Project"}, {"formula": "CH4", "space_group": "I-43m", "share_of_atoms": 0.036, "formation_energy_eV_per_atom": -0.258, "structure_is_from": "the Materials Project"}], "energy_above_that_mixture_meV_per_atom": 325}, "structure": {"cell": {"a": 8.279, "b": 9.028, "c": 9.034, "alpha": 93.61, "beta": 99.04, "gamma": 106.62}, "sites": [["C", "2i", 0.0385, 0.032, 0.3566], ["C", "2i", 0.0595, 0.1169, 0.6206], ["C", "2i", 0.0694, 0.3755, 0.7479], ["C", "2i", 0.0816, 0.0683, 0.205], ["C", "2i", 0.0984, 0.1502, 0.4782], ["C", "2i", 0.1219, 0.2422, 0.7487], ["C", "2i", 0.1298, 0.4953, 0.8644], ["C", "2i", 0.2019, 0.3086, 0.451], ["C", "2i", 0.2373, 0.2372, 0.8767], ["C", "2i", 0.247, 0.492, 0.9926], ["C", "2i", 0.2973, 0.3567, 0.9938], ["C", "2i", 0.2954, 0.7689, 0.115], ["C", "2i", 0.3113, 0.6188, 0.1141], ["C", "2i", 0.3395, 0.8006, 0.6741], ["C", "2i", 0.4064, 0.6202, 0.259], ["H", "2i", 0.0184, 0.1508, 0.1587], ["H", "2i", 0.0428, 0.9646, 0.1241], ["H", "2i", 0.1227, 0.3647, 0.3803], ["H", "2i", 0.2192, 0.1226, 0.214], ["H", "2i", 0.2362, 0.8249, 0.0299], ["H", "2i", 0.2596, 0.3851, 0.5555], ["H", "2i", 0.2559, 0.8655, 0.623], ["H", "2i", 0.2791, 0.6765, 0.6365], ["H", "2i", 0.3047, 0.2996, 0.3922], ["H", "2i", 0.3538, 0.8189, 0.7965], ["H", "2i", 0.4018, 0.9628, 0.2897], ["H", "2i", 0.4467, 0.5278, 0.3074], ["H", "2i", 0.4954, 0.8219, 0.5277], ["O", "2i", 0.5063, 0.852, 0.6376], ["N", "2i", 0.375, 0.8458, 0.2503], ["N", "2i", 0.4446, 0.7578, 0.3392], ["F", "2i", 0.0438, 0.61, 0.3692], ["F", "2i", 0.0698, 0.6184, 0.8519], ["F", "2i", 0.2954, 0.1134, 0.8885], ["F", "2i", 0.4105, 0.3403, 0.1106]], "relaxed_in": "r²SCAN+rVV10", "before_relaxation": {"source": "a measured one from the Crystallography Open Database", "space_group": "P-1", "cell": {"a": 8.671, "b": 8.992, "c": 9.252, "alpha": 93.69, "beta": 100, "gamma": 106.44}, "sites": [["C", "2i", 0.04, 0.032, 0.3617], ["C", "2i", 0.0584, 0.1154, 0.6194], ["C", "2i", 0.0685, 0.374, 0.7502], ["C", "2i", 0.083, 0.0675, 0.2138], ["C", "2i", 0.0992, 0.1491, 0.4823], ["C", "2i", 0.1204, 0.242, 0.7475], ["C", "2i", 0.1283, 0.4936, 0.8655], ["C", "2i", 0.2039, 0.3082, 0.4605], ["C", "2i", 0.2351, 0.2375, 0.8702], ["C", "2i", 0.2448, 0.4907, 0.9886], ["C", "2i", 0.2945, 0.3565, 0.9863], ["C", "2i", 0.3004, 0.7705, 0.1118], ["C", "2i", 0.309, 0.6181, 0.1105], ["C", "2i", 0.3374, 0.7994, 0.6675], ["C", "2i", 0.3944, 0.6149, 0.253], ["H", "2i", 0.027, 0.134, 0.174], ["H", "2i", 0.052, 0.972, 0.141], ["H", "2i", 0.139, 0.362, 0.396], ["H", "2i", 0.206, 0.119, 0.228], ["H", "2i", 0.25, 0.826, 0.037], ["H", "2i", 0.258, 0.375, 0.554], ["H", "2i", 0.274, 0.867, 0.627], ["H", "2i", 0.281, 0.691, 0.625], ["H", "2i", 0.295, 0.298, 0.412], ["H", "2i", 0.349, 0.808, 0.775], ["H", "2i", 0.385, 0.945, 0.272], ["H", "2i", 0.433, 0.533, 0.297], ["H", "2i", 0.492, 0.8, 0.549], ["O", "2i", 0.4954, 0.8461, 0.6316], ["N", "2i", 0.3753, 0.848, 0.2455], ["N", "2i", 0.4328, 0.7534, 0.3319], ["F", "2i", 0.0432, 0.6103, 0.3637], ["F", "2i", 0.0691, 0.6168, 0.8561], ["F", "2i", 0.2923, 0.1132, 0.8791], ["F", "2i", 0.4064, 0.3399, 0.0995]]}}, "measured": ["Measured at 150 K: a = 8.671 Å, b = 8.992 Å, c = 9.252 Å, α = 93.69°, β = 100.00° and γ = 106.44° (Hashim et al., Journal of the American Chemical Society, 2018; COD 4132296). The relaxed volume is 6.2% smaller. In the measured cell, the relaxed fractional coordinates put every atom but H within 0.11 Å of its measured place, and every H within 0.29 Å. A measured place of H is often rough, above all where it was found with X-rays, which hardly see H and put it too near the atom that it is bonded to."], "notes_on_the_results": {"notes": ["DFT reaches this structure both by itself and after a learned potential has taken the relaxation's first steps. No distortion of lower symmetry was looked for, except any that an order of spins or orbitals brings, so the crystal may be unstable against one.", "Its volume ends 6% smaller than in the measured structure from which it began. The calculation leaves out thermal and zero-point expansion.", "The strongest bonds, judged by their lengths, form separate C₂₈H₁₈N₄F₈ and CH₄O groups, and the shortest contact between those is H–O at 1.67 Å. Between atoms other than H it is O–N at 2.69 Å.", "No moments survive from a start with parallel spins.", "The band gap is indirect, from the zone-boundary point k = (0.5, 0, −0.5) to a point near k = (−0.33, 0.21, 0.5). At their nearest, the two edges' k-points lie 0.23 Å⁻¹ apart. The least direct gap lies at the zone-boundary point k = (0.5, 0, −0.5). Here k is in the reciprocal axes of the conventional cell."]}, "run_times": {"relaxation_and_ground_state": ["The learned potential PET-MAD, first guess at the structure, which DFT may not use (70 atoms): 34 s on 4 vCPUs (Intel Xeon).", "r²SCAN+rVV10 single point, 2 runs (70 atoms, 18 k-points, spin-polarised): 14 to 24 s each on 16 vCPUs.", "r²SCAN+rVV10 relaxation, 5 runs (70 atoms): from 18 s (18 k-points, 2 steps) to 70 s (18 k-points, 18 steps) on 16 vCPUs, summing to 3.1 min.", "r²SCAN+rVV10 single point with band energies, 2 runs (70 atoms, 18 k-points): 17 s (bands at 57 k-points) and 73 s (bands at 78 k-points) on 16 vCPUs.", "Together these used 87 vCPU-minutes."]}}